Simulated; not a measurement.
{"formula": "GaV3O9", "space_group": "C2/c", "property": "Seebeck coefficient against doping and temperature", "of": {"carriers": "electrons"}, "method": {"name": "Boltzmann equation at a constant relaxation time, on HSE06's bands with spin–orbit coupling, as our own script fitted them to its levels and r²SCAN's", "program": "The DFT code and BoltzTraP2 26.3.1", "known_error": "In our only tests with gaps over 1 eV in r²SCAN, on three oxides and TiCoSb, whose gaps reach 2.2 eV, it fell short of all 14 measured coefficients, typically by a third. Our checks add no k-points between the lines that a note describes, so a value can occasionally be off by several times what they show, above all where many bands cross near an edge, as in a supercell."}, "notes": ["Each mass is that of one parabolic band with as many electrons and the same conductivity or Seebeck coefficient.", "The values without an axis are for grains of all orientations side by side. In so low a symmetry the axes are the conductivity's principal ones, which are found anew at each doping and temperature.", "While one sign of carrier conducts, the coefficient depends on how the relaxation time changes with energy, and not on its length. The second set of values has scattering in proportion to the density of states, which in doped crystals missed measurements by more, nearly always falling short, and sometimes had the wrong sign.", "The highest power factor is sought among the dopings of 10¹⁷ to 10²¹ per cm³ that give the coefficient the carriers' own sign, and leave the Fermi level within 0.5 eV of the gap.", "Doping only moves the Fermi level in the static crystal's bands, which is crude at 10²¹ per cm³. Phonon drag and polarons are left out, and whether the crystal can be so doped or so heated isn't calculated.", "The remaining notes are on the crystal's structure and ground state.", "In our tests on thirteen oxides of pentavalent V, the gap in r²SCAN was from 13% narrower than the measured one to 30% wider, and more often wider."], "values": {"net_doping_per_cm3": [1e+18, 1e+19, 1e+20, 1e+21], "seebeck_coefficient_microvolt_per_K": {"300 K": [-673, -475, -279, -99], "600 K": [-741, -543, -345, -150], "900 K": [-773, -575, -377, -179]}, "seebeck_coefficient_with_scattering_by_density_of_states_microvolt_per_K": {"300 K": [-626, -428, -233, -60], "600 K": [-707, -509, -311, -124], "900 K": [-754, -555, -357, -166]}, "seebeck_coefficient_by_axis_microvolt_per_K": {"best conducting": {"300 K": [-681, -482, -286, -106], "600 K": [-746, -548, -350, -154], "900 K": [-777, -578, -380, -181]}, "second": {"300 K": [-654, -455, -260, -102], "600 K": [-742, -543, -345, -148], "900 K": [-772, -573, -375, -176]}, "third": {"300 K": [-682, -483, -287, -83], "600 K": [-730, -532, -334, -145], "900 K": [-769, -571, -373, -178]}}, "conductivity_over_relaxation_time_1e18_per_ohm_m_s": {"300 K": [0.0077, 0.076, 0.75, 6.0], "600 K": [0.0053, 0.053, 0.52, 4.5], "900 K": [0.004, 0.04, 0.4, 3.5]}, "conductivity_over_relaxation_time_by_axis_1e18_per_ohm_m_s": {"best conducting": {"300 K": [0.01, 0.1, 0.99, 8.4], "600 K": [0.0074, 0.073, 0.72, 6.3], "900 K": [0.0057, 0.057, 0.56, 5.0]}, "second": {"300 K": [0.0066, 0.066, 0.63, 5.3], "600 K": [0.0046, 0.045, 0.45, 3.9], "900 K": [0.0034, 0.034, 0.34, 3.0]}, "third": {"300 K": [0.0063, 0.063, 0.62, 4.3], "600 K": [0.004, 0.04, 0.39, 3.2], "900 K": [0.0029, 0.029, 0.29, 2.5]}}, "fermi_level_above_the_conduction_band_bottom_eV": {"300 K": [-0.14, -0.08, -0.02, 0.06], "600 K": [-0.35, -0.23, -0.11, 0.03], "900 K": [-0.57, -0.39, -0.21, -0.01]}, "conductivity_mass_in_electron_masses": {"300 K": [3.7, 3.7, 3.8, 4.7], "600 K": [5.3, 5.3, 5.4, 6.3], "900 K": [7.0, 7.0, 7.1, 8.0]}, "seebeck_mass_in_electron_masses": {"300 K": [4.0, 4.0, 4.0, 3.6], "600 K": [3.4, 3.4, 3.4, 3.0], "900 K": [2.9, 2.9, 2.9, 2.7]}, "highest_power_factor_over_relaxation_time_1e10_W_per_m_K2_s": {"300 K": 7.7, "600 K": 11, "900 K": 11}, "doping_at_that_power_factor_per_cm3": {"300 K": 4e+20, "600 K": 6e+20, "900 K": 9e+20}, "seebeck_coefficient_at_that_power_factor_microvolt_per_K": {"300 K": -170, "600 K": -188, "900 K": -192}, "gap_of_these_bands_eV": 3.95}, "structure": {"cell": {"a": 13.937, "b": 6.938, "c": 9.948, "beta": 125.86}, "sites": [["Ga", "4c", 0.25, 0.25, 0], ["V", "4e", 0, 0.4815, 0.25], ["V", "8f", 0.1228, 0.1033, 0.1814], ["O", "4a", 0, 0, 0], ["O", "8f", 0.0732, 0.3318, 0.1949], ["O", "8f", 0.1007, 0.3823, 0.9082], ["O", "8f", 0.1645, 0.0321, 0.8443], ["O", "8f", 0.2334, 0.1286, 0.1637]], "relaxed_in": "r²SCAN", "starting_structure": "a calculated one from the Alexandria database"}, "ground_state": {"method": "r²SCAN", "program": "dft", "energy_above_hull_meV_per_atom": 5, "magnetic_order": "none"}, "notes_on_the_results": {"notes": ["The bands are r²SCAN's, corrected by a fit to HSE06's own levels at 36 k-points. Near the edges the fit misses a point that is left out of it by about 6 meV, on average.", "The bands have a gap of 3.95 eV, against a gap of 2.81 eV in r²SCAN with spin–orbit coupling.", "Within 0.3 eV of their bottom, the conduction bands have minima at a point near k = (1, 0.2, 0) (2 valleys) and at the zone-boundary point k = (1, 0, −0.5) (one valley, 0.15 eV higher). Here k is in the reciprocal axes of the conventional cell. Valleys with a barrier of under 15 meV between them count as one. Where two bands cross, the interpolation can make the crossing look like a valley.", "The sums count the calculated bands' states within 1.2 eV of the band edges, with BoltzTraP2's limit on the Fermi function's argument (fd._FD_XMAX) set to 60. For the second set, our script finds the mean squared velocity at each energy in bins of 0.005 meV, on up to eight randomly shifted k-meshes.", "BoltzTraP2 interpolated the bands from 426 k-points that symmetry leaves distinct, and misses further points near the edges by about 1 meV. The crystal's lattice planes lie up to 8.1 Å apart, so each k-point near a band edge was put on a line of 16 across the zone, at right angles to those planes. As a check, the sums were repeated with lines of half as many, and with a Fourier series that is smoother from one line to the next, each time with other random shifts. That changes the given tables of Seebeck coefficients and conductivities by 2% or less, with a coefficient's size taken as at least 86 μV/K and at most 500."]}, "run_times": {"this_property": ["r²SCAN+SOC single point with band energies, 5 runs (26 atoms, 30 k-points): from 18 s (bands at 6 k-points) to 55 s (bands at 56 k-points) on 16 vCPUs (AMD EPYC), summing to 3.3 min.", "Gaussian-process model of a hybrid's correction to the bands, 3 runs: 1 to 2 s each on 4 vCPUs (AMD EPYC), summing to 5 s.", "HSE06+SOC single point with band energies, 4 runs (26 atoms, 12 k-points, light settings): from 73 s (bands at 6 k-points) to 1.7 min (bands at 9 k-points) on 32 vCPUs (AMD EPYC), summing to 5.5 min.", "r²SCAN+SOC single point with band energies, 5 runs (26 atoms, 30 k-points): from 47 s to 2.4 min (both of those: bands at 61 k-points) on 16 vCPUs (Intel Xeon), summing to 9.2 min.", "BoltzTraP2, band interpolation and Boltzmann transport, 3 runs (26 atoms, 23 bands): from 25 s (218 irreducible k-points) to 28 s (426 irreducible k-points) on 4 vCPUs (AMD EPYC), summing to 79 s.", "BoltzTraP2, band interpolation and search for valleys (26 atoms, 23 bands, 126 irreducible k-points): 2 s on 4 vCPUs (AMD EPYC).", "Together these used 6.4 vCPU-hours."]}}